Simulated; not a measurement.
{"formula": "Ta2Pt3Se8", "space_group": "Pbam", "property": "point defect", "of": {"defect": "interstitial Se"}, "method": {"name": "r²SCAN supercell at one k-point, searched from several starting structures in PBEsol, corrected for its size, and set against HSE06's band edges", "program": "VASP 6.6.1, with our DFT code for the band edges and the permittivity, and pydefect 0.10.1 for the correction"}, "notes": ["Charges from +2 to −2 were calculated, in a supercell of 78 atoms whose images lie 10.8 Å apart. There, at one mean-value k-point, away from Γ, VASP relaxed 17 defect structures with PBEsol, and then, with r²SCAN, the best at each charge that the defect held. A relaxation stops, often at its first step in the second functional, once it is predicted to gain under 4 meV more in the first or 8 meV in the second, and that gain is counted. One that runs out of steps may have up to 50 meV left. The size correction (after Kumagai and Oba) uses a static permittivity of 11.7 to 18.6 by axis.", "This method has missed carriers that trap themselves on low-spin Co in its oxides, so it may miss one on Pt here, and a level near a band edge may in truth be deeper.", "Each charge's spin was chosen at a k-point that splits degenerate levels, and in PBEsol unless another came close there, so a higher one may be the true one. Only its likeliest places were calculated, so a lower one may have been missed. Only the nearest neighbours are listed, so longer bonds may be left out."], "caution": "Some of these results are doubtful; see the notes after them.", "structure": {"cell": {"a": 11.07, "b": 15.297, "c": 3.587}, "sites": [["Pt", "2a", 0, 0, 0], ["Pt", "4g", 0.1441, 0.2778, 0], ["Ta", "4h", 0.2006, 0.8749, 0.5], ["Se", "4g", 0.0308, 0.8418, 0], ["Se", "4g", 0.2216, 0.9996, 0], ["Se", "4h", 0.0667, 0.3747, 0.5], ["Se", "4h", 0.2347, 0.7085, 0.5]], "relaxed_in": "r²SCAN", "starting_structure": "a calculated one from the Materials Project"}, "values": {"host_band_gap_eV": 1.17, "stable_charges": [0], "further_charges_may_be_stable": true, "transition_levels": [], "formation_energy_with_fermi_level_at_valence_band_top_eV": {"0": 1.61, "-1": 3.2, "-2": 4.61}, "formation_energy_with_fermi_level_in_mid_gap_eV": 1.61, "growth_for_these_energies": {"favours_the_defect": "most", "chemical_potentials_from_elements_at_0_K_eV": {"Se": -0.15}, "in_equilibrium_with": ["solid PtSe₂ from the Materials Project", "solid Ta₂PtSe₆ (structure by analogy)"]}, "opposite_growth": {"chemical_potentials_from_elements_at_0_K_eV": {"Se": -0.61}, "in_equilibrium_with": ["solid TaPt₃ from the Materials Project", "solid TaSe₂ from the Materials Project"], "adds_to_formation_energy_eV": 0.46}}, "ground_state": {"method": "r²SCAN", "program": "our DFT code", "energy_above_hull_meV_per_atom": 0, "magnetic_order": "none"}, "notes_on_the_results": {"notes": ["Aligned by the mean electrostatic potential, HSE06's valence-band top lies 0.25 eV below r²SCAN's, and its conduction-band bottom 0.06 eV above r²SCAN's, whose gap is 0.86 eV with the supercell's settings. These values leave out spin–orbit coupling, which narrows the ground state's gap by 0.05 eV. Unless it is said below, a deep level stays put while those edges move, so its depth changes by that edge's shift.", "No negative state was found to be stable in the gap (though the crossing (0/−1) lies only 0.43 eV inside the conduction band).", "At a charge of 0, it has 2 Se at 2.31 to 2.81 Å and 1 Pt at 2.43 Å, and one Se atom has moved 1.0 Å away from it. At a charge of +2, it has 3 Se at 2.41 to 2.87 Å.", "At a charge of −2 it or the atoms near it can rearrange, but the best such structure that was found misses being stable by 0.67 eV where it comes nearest: it has 6 Se at 2.74 to 3.08 Å.", "From its element at 0 K, whatever else that would form, it costs 0.15 eV less.", "At a charge of +2 the defect can capture an electron from the conduction-band bottom, which frees 0.95 eV. Its luminescence isn't settled, since its level (+2/+1) turns on whether one of its orbitals moves with a band edge, which is in doubt, so these numbers are only for information. The atoms then rearrange, by 28.6 amu^½ Å in mass-weighted distance, and give 0.56 eV to phonons, so the emission peaks at 0.39 eV. Of that relaxation, 0.03 eV is the correction for the cell's size, mostly for the ions' polarisation beyond it. The motion and its forces are only those within the cell. An atom moves by 1.5 Å or more, so that distance is too long if a like site lies nearer. By the forces that set off that motion, the phonons' mean energy is 10 meV, and so the Huang–Rhys factor is 57. That makes the band 0.17 eV wide at half its height in the cold, and 0.40 eV at 300 K. The two states' parabolas cross 0.07 eV up, which is the classical barrier to capture without light. Any error in HSE06's gap passes into these energies. This capture is at the level (+2/+1), 0.22 eV above the valence-band top and 0.95 eV below the conduction-band bottom. That isn't among the levels above, since the state at a charge of +1 misses being stable by 0.09 eV where it comes nearest. In that state, with one unpaired electron, it has 1 Se at 2.31 Å and 1 Pt at 2.41 Å, and one Se atom has moved 1.0 Å away from it.", "The energy at a charge of +2 turns on whether one of its orbitals shifts with a band edge from r²SCAN to HSE06, so neither that nor its levels are settled. Whether a charge more positive than 0 is stable isn't known, since that turns on an energy that this method can't give.", "These numbers aren't settled, and are only for information. With the Fermi level at the valence-band top, the formation energy came out at 1.36 eV at a charge of +2 and 1.57 eV at +1. Counted from the valence-band top, the runs put the level (+2/0) at 0.13 eV.", "The remaining notes are on the crystal's structure and ground state.", "At its size, the gap in r²SCAN is typically 20 to 40% too narrow, by our tests, and can be under half the real one."], "on_the_method": {"known_error": "This sort of defect wasn't checked systematically, but donors' levels deeper than 0.1 eV were 0.4 eV from measured ones on average, and anion vacancies' 0.6 eV; formation energies were 0.5 eV off for Schottky and Frenkel pairs, nearly all in halides, and a like calculation of neutral oxygen vacancies was 0.8 eV off."}}, "run_times": {"this_property": ["Our DFT code, r²SCAN single point (26 atoms, 20 k-points): 24 s on 4 vCPUs (AMD EPYC).", "Our DFT code, HSE06 single point with band energies (26 atoms, 24 k-points, bands at 2 k-points): 5.2 min on 32 vCPUs (AMD EPYC).", "Our DFT code, HSE06 single point (26 atoms, 24 k-points): 4.2 min on 32 vCPUs (AMD EPYC).", "Our DFT code, r²SCAN single point with band energies (26 atoms, 32 k-points, bands at 4 k-points): 42 s on 4 vCPUs (AMD EPYC).", "Our DFT code, r²SCAN DFPT Γ-point phonons, permittivity and Born charges with their ground state (26 atoms, 40 k-points, further k-points of its own for the field's response): 15 s on one H100 GPU.", "pydefect, finite-size charge corrections, 17 runs: 2 to 3 s each on 4 vCPUs, summing to 41 s.", "Its runs, timed or not, include those on the perfect crystal, and any on an element, but not those behind its hull of competing phases."]}}